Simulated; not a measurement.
{"formula": "Ca4LaO(BO3)3", "space_group": "Cm", "property": "the elastic constants, and the bulk, shear and Young's moduli", "method": {"name": "small strains, starting from the crystal as relaxed in AM05", "program": "VASP 6.6.1", "run_in": "AM05", "as_run": ["VASP strained the relaxed crystal, in AM05."], "in_general": "The cell is strained slightly along each independent direction, its atoms are relaxed, and the elastic constants are read from the stresses, in the ground state's own method and magnetic order. The moduli are Hill's means for a dense polycrystal at 0 K. They say how a perfect crystal gives at first, and nothing of when it yields or breaks. Our DFT code, VASP or ABINIT gives the forces and stresses, and our own scripts fit the constants to them. Outside our DFT code they also relax the atoms, and they correct VASP's stress for its cutoff."}, "notes": ["VASP strained the relaxed crystal, in AM05."], "caution": "Some of these results are doubtful; see the notes after them.", "values": {"bulk_modulus_in_GPa": null, "shear_modulus_in_GPa": null, "Young's_modulus_in_GPa": null}, "structure": {"cell": {"a": 8.136, "b": 16.034, "c": 3.619, "beta": 101.41}, "sites": [["Ca", "4b", 0, 0.1142, 0], ["Ca", "4b", 0.1284, 0.3191, 0.3405], ["La", "2a", 0.3529, 0, 0.6676], ["B", "2a", 0.7399, 0, 0.3769], ["B", "4b", 0.3117, 0.196, 0.7571], ["O", "2a", 0.1747, 0, 0.0842], ["O", "2a", 0.5661, 0, 0.283], ["O", "4b", 0.1584, 0.1686, 0.5574], ["O", "4b", 0.3203, 0.2716, 0.9411], ["O", "4b", 0.3252, 0.425, 0.4236], ["O", "4b", 0.4547, 0.1481, 0.7662]], "relaxed_in": "AM05", "starting_structure": "a measured one from the Crystallography Open Database"}, "notes_on_the_results": {"notes": ["Stiffness: no reliable result. Two cells with opposite strains lie on average 0.05 meV per atom lower than they would if their stress were linear in the strain, so the stresses give no reliable elastic constants. That happens where the atoms are about to shift off their places, and any strain of that kind tips them.", "A linear fit to the stresses all the same gives, in GPa, C₁₁ = 151, C₁₂ = 62.7, C₁₃ = 76.4, C₂₂ = 154, C₂₃ = 62.0, C₃₃ = 153, C₄₄ = 32.7, C₅₅ = 38.6, C₆₆ = 39.3, C₁₅ = −0.8, C₂₅ = 2.5, C₃₅ = 5.1, C₄₆ = 6.7 (atoms relaxed under strains of about 1%, x along a and y in the plane of a and b). Hill's mean of those gives a bulk modulus of 95.4 GPa and a shear modulus of 38.5 GPa. These numbers may be far off, and don't count as results."]}, "run_times": {"this_calculation": ["The learned potential PET-OMat, finite-difference Hessian to precondition DFT's relaxation, 9 runs (18 atoms): 18 to 26 s each on 4 vCPUs (AMD EPYC), summing to 3.5 min.", "VASP, AM05 relaxation in a fixed cell for the elastic constants, 9 runs (18 atoms, 81 k-points): from 2.2 min (2 steps) to 9.2 min (9 steps) on 32 vCPUs, summing to 42 min.", "Together these used 23 vCPU-hours."]}}